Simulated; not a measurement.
{"formula": "Nd2Bi", "space_group": "I4/mmm", "property": "relaxed structure and formation energy", "method": {"name": "r²SCAN+rVV10", "program": "our DFT code", "known_error": "On compounds with a large volume per atom in our tests, it missed measured formation enthalpies by 0.06 eV per atom and volumes by 1.7% on average. Its competing phases and elements may have used one too. Put on one zero, their energies agreed within 0.13 meV per atom in nine of ten, but about one magnetic run in fifty ended in another state."}, "notes": ["A learned potential took the relaxation's first steps, and DFT finished it. No distortion of lower symmetry was looked for, except any that an order of spins or orbitals brings, so the crystal may be unstable against one.", "The hull is built from a list of measured and predicted phases of these elements, in the same method. Most of those were relaxed by a learned potential and then loosely by DFT, which in a few left the potential's cell as it was.", "The states at the Fermi level are averaged over about 0.1 eV.", "A label such as Nd1 counts that element's sites, in the structure's order.", "The formation energy is relative to double hcp Nd and rhombohedral Bi.", "Our list of phases has no other structure of this formula, so none was compared.", "Nd is calculated as trivalent, with its 4f electrons held in the core, so their moment and levels are left out. Its PAW file is pslibrary's, regenerated with an added f projector that was set by agreement with VASP.", "Holding 4f in the core leaves false steps in formation energy from one lanthanide to the next. The energy above the hull mostly cancels these steps. A frozen 4f shell overstates the lanthanides' contraction. In our r²SCAN tests against measured cells, insulators' volumes were typically 2% too large with Pr or Nd and 1 to 2% too small with Dy to Tm, against 0.5% too large with Y, La or Lu.", "Its values with spin–orbit coupling are our DFT code's without it, plus the changes that VASP finds in r²SCAN, since our DFT code can't add it with our PAW files that hold 4f electrons in the core."], "caution": "Some of these results are doubtful; see the notes after them.", "values": {"formation_energy_eV_per_atom": -0.867, "energy_above_hull_meV_per_atom": 0, "band_gap_eV": 0.0, "states_at_fermi_level_per_eV_per_atom": 0.81, "unenhanced_sommerfeld_coefficient_mJ_per_K2_per_mol_of_atoms": 1.9, "density_g_per_cm3": 8.69, "volume_Å3_per_atom": 31.67, "magnetic_order_without_4f_moments": "ferromagnetic", "kind_of_order_is_decided_in_this_method": true, "net_moment_without_4f_moments_μB_per_formula_unit": 0.77, "formation_energy_with_spin_orbit_eV_per_atom": -0.842, "band_gap_with_spin_orbit_eV": 0.0, "states_at_fermi_level_with_spin_orbit_per_eV_per_atom": 0.8, "dimensions_of_bonding": 3, "is_polar": false, "nearest_neighbours_Å": {"Nd–Nd": 3.25, "Nd–Bi": 3.28}, "neighbours": {"Nd1": "8 Nd (4 at 3.25 and 4 at 3.97 Å) and 4 Bi at 3.39 Å [distorted cuboctahedron]", "Nd2": "5 Bi (1 at 3.28 and 4 at 3.33 Å) and 8 Nd (4 at 3.97 and 4 at 4.12 Å)", "Bi": "9 Nd (1 at 3.28, 4 at 3.33 and 4 at 3.39 Å)"}, "lowest_mixture_of_other_formulas": [{"formula": "Nd5Bi3", "space_group": "P6_3/mcm", "share_of_atoms": 0.889, "formation_energy_eV_per_atom": -0.972, "structure_is_from": "the Materials Project"}, {"formula": "Nd", "share_of_atoms": 0.111}], "energy_above_that_mixture_meV_per_atom": -3}, "structure": {"cell": {"a": 4.59, "c": 18.043}, "sites": [["Nd", "4c", 0, 0.5, 0], ["Nd", "4e", 0, 0, 0.1797], ["Bi", "4e", 0, 0, 0.3616]], "relaxed_in": "r²SCAN+rVV10", "before_relaxation": {"source": "a calculated one from the Materials Project", "space_group": "I4/mmm", "cell": {"a": 4.619, "c": 18.147}, "sites": [["Nd", "4c", 0, 0.5, 0], ["Nd", "4e", 0, 0, 0.179], ["Bi", "4e", 0, 0, 0.3607]]}}, "notes_on_the_results": {"notes": ["The values with spin–orbit coupling rest on a further run, with no atom moved and the spins started along c. All the others leave it out. In our tests on four compounds of Pb, formation energies lay 0.12 eV per atom below measured enthalpies on average without the coupling, and 0.03 below with it. The coupling's change in the states at the Fermi level is from a coarse mesh of k-points, which in our tests left it up to 0.06 per eV per atom off.", "Its only moments lie outside the 4f shells of Nd. The real crystal's order would be set by the 4f moments, which are left out.", "The relaxed crystal is itself among the listed phases, one from the Materials Project, and the Materials Project or the COD lists a sample in its space group.", "DFT often gives a metal weak moments, outside its 4f shells, that the real one lacks, so this one's may not be real."]}, "run_times": {"relaxation_and_ground_state": ["Our DFT code, r²SCAN+rVV10 single point (6 atoms, 75 k-points, spin-polarised): 31 s on 4 vCPUs (AMD EPYC).", "Our DFT code, r²SCAN+rVV10 single point, 3 runs (12 atoms, 144 k-points, spin-polarised, light settings): 49 s to 2.5 min each on 16 vCPUs (AMD EPYC), summing to 4.3 min.", "Our DFT code, r²SCAN+rVV10 relaxation, 4 runs (4 steps): from 10 s (6 atoms, 512 k-points) to 2.5 min (24 atoms, 128 k-points, spin-polarised) on 16 vCPUs (AMD EPYC), summing to 4.7 min.", "Our DFT code, r²SCAN+rVV10 single point, 7 runs (6 atoms): from 9 s (243 k-points, light settings) to 48 s (243 k-points, spin-polarised, light settings) on 4 vCPUs (AMD EPYC), summing to 3.7 min.", "Our DFT code, r²SCAN+rVV10 single point, 4 runs (spin-polarised, light settings): from 11 s (12 atoms, 144 k-points) to 69 s (24 atoms, 108 k-points) on 16 vCPUs (AMD EPYC), summing to 2.2 min.", "Our DFT code, r²SCAN+rVV10 relaxation, 2 runs (24 atoms, 48 k-points, spin-polarised): 4.6 min (5 steps) and 5.0 min (6 steps) on 16 vCPUs (AMD EPYC).", "Our DFT code, r²SCAN+rVV10 single point with band energies (6 atoms, 512 k-points, bands at 127 k-points, spin-polarised): 22 s on 16 vCPUs (AMD EPYC)."]}}